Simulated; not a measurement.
{"formula": "C11H16O5", "space_group": "P-1", "property": "electric field gradients and quadrupole couplings", "method": {"name": "r²SCAN+rVV10", "program": "dft", "known_error": "In our tests on 74 crystals, 83 quadrupole couplings of various elements lay typically 10% from the measured ones, and within 25% four times in five, though small ones can be far off."}, "notes": ["The gradients are for atoms at rest. Vzz is the tensor's principal value of largest size. A coupling is the size of eQVzz/h, for the isotope's tabulated quadrupole moment Q (Stone, IAEA, INDC(NDS)-0833, 2021). A site's number counts its element's sites in the structure's order.", "Our tests had no ²H. Where water or a CH₃, NH₃ or NH₄ group turns, a measured coupling is an average, and can be far smaller.", "The remaining notes are on the crystal's structure and ground state.", "In a crystal of molecules, the gap in r²SCAN+rVV10 was typically 35 to 45% narrower than by G₀W₀ in our tests."], "caution": "Some of these results are doubtful; see the notes after them.", "values": {"sites": {"C1": {"Vzz_1e21_V_per_m2": 3.56, "asymmetry": 0.14}, "C2": {"Vzz_1e21_V_per_m2": -1.15, "asymmetry": 0.97}, "C3": {"Vzz_1e21_V_per_m2": 5.45, "asymmetry": 0.19}, "C4": {"Vzz_1e21_V_per_m2": 0.76, "asymmetry": 0.84}, "C5": {"Vzz_1e21_V_per_m2": -1.4, "asymmetry": 0.89}, "C6": {"Vzz_1e21_V_per_m2": -3.73, "asymmetry": 0.94}, "C7": {"Vzz_1e21_V_per_m2": 3.54, "asymmetry": 0.24}, "C8": {"Vzz_1e21_V_per_m2": 4.77, "asymmetry": 0.06}, "C9": {"Vzz_1e21_V_per_m2": 0.68, "asymmetry": 0.54}, "C10": {"Vzz_1e21_V_per_m2": -3.86, "asymmetry": 0.79}, "C11": {"Vzz_1e21_V_per_m2": 0.72, "asymmetry": 0.49}, "H1": {"Vzz_1e21_V_per_m2": 2.67, "asymmetry": 0.02, "isotope": "2H", "quadrupole_coupling_size_MHz": 0.184, "highest_NQR_line_MHz": 0.139}, "H2": {"Vzz_1e21_V_per_m2": 2.79, "asymmetry": 0.02, "isotope": "2H", "quadrupole_coupling_size_MHz": 0.193, "highest_NQR_line_MHz": 0.146}, "H3": {"Vzz_1e21_V_per_m2": 2.69, "asymmetry": 0.06, "isotope": "2H", "quadrupole_coupling_size_MHz": 0.186, "highest_NQR_line_MHz": 0.142}, "H4": {"Vzz_1e21_V_per_m2": 2.71, "asymmetry": 0.02, "isotope": "2H", "quadrupole_coupling_size_MHz": 0.187, "highest_NQR_line_MHz": 0.141}, "H5": {"Vzz_1e21_V_per_m2": 2.76, "asymmetry": 0.04, "isotope": "2H", "quadrupole_coupling_size_MHz": 0.191, "highest_NQR_line_MHz": 0.145}, "H6": {"Vzz_1e21_V_per_m2": 2.68, "asymmetry": 0.09, "isotope": "2H", "quadrupole_coupling_size_MHz": 0.185, "highest_NQR_line_MHz": 0.143}, "H7": {"Vzz_1e21_V_per_m2": 2.73, "asymmetry": 0.05, "isotope": "2H", "quadrupole_coupling_size_MHz": 0.188, "highest_NQR_line_MHz": 0.144}, "H8": {"Vzz_1e21_V_per_m2": 2.82, "asymmetry": 0.05, "isotope": "2H", "quadrupole_coupling_size_MHz": 0.195, "highest_NQR_line_MHz": 0.148}, "H9": {"Vzz_1e21_V_per_m2": 2.69, "asymmetry": 0.07, "isotope": "2H", "quadrupole_coupling_size_MHz": 0.186, "highest_NQR_line_MHz": 0.143}, "H10": {"Vzz_1e21_V_per_m2": 2.74, "asymmetry": 0.08, "isotope": "2H", "quadrupole_coupling_size_MHz": 0.189, "highest_NQR_line_MHz": 0.146}, "H11": {"Vzz_1e21_V_per_m2": 2.65, "asymmetry": 0.04, "isotope": "2H", "quadrupole_coupling_size_MHz": 0.183, "highest_NQR_line_MHz": 0.139}, "H12": {"Vzz_1e21_V_per_m2": 2.78, "asymmetry": 0.09, "isotope": "2H", "quadrupole_coupling_size_MHz": 0.192, "highest_NQR_line_MHz": 0.148}, "H13": {"Vzz_1e21_V_per_m2": 2.72, "asymmetry": 0.03, "isotope": "2H", "quadrupole_coupling_size_MHz": 0.188, "highest_NQR_line_MHz": 0.142}, "H14": {"Vzz_1e21_V_per_m2": 2.84, "asymmetry": 0.03, "isotope": "2H", "quadrupole_coupling_size_MHz": 0.196, "highest_NQR_line_MHz": 0.149}, "H15": {"Vzz_1e21_V_per_m2": 2.76, "asymmetry": 0.03, "isotope": "2H", "quadrupole_coupling_size_MHz": 0.191, "highest_NQR_line_MHz": 0.145}, "H16": {"Vzz_1e21_V_per_m2": 2.79, "asymmetry": 0.03, "isotope": "2H", "quadrupole_coupling_size_MHz": 0.193, "highest_NQR_line_MHz": 0.146}, "O1": {"Vzz_1e21_V_per_m2": -17.5, "asymmetry": 0.27, "Vzz_axis": "at 89° to its shortest bond (to C)", "isotope": "17O", "quadrupole_coupling_size_MHz": 10.8, "highest_NQR_line_MHz": 3.2}, "O2": {"Vzz_1e21_V_per_m2": 16.0, "asymmetry": 0.41, "Vzz_axis": "at 35° to its shortest bond (to C)", "isotope": "17O", "quadrupole_coupling_size_MHz": 9.9, "highest_NQR_line_MHz": 2.88}, "O3": {"Vzz_1e21_V_per_m2": 18.1, "asymmetry": 0.98, "isotope": "17O", "quadrupole_coupling_size_MHz": 11.2, "highest_NQR_line_MHz": 2.98}, "O4": {"Vzz_1e21_V_per_m2": -18.8, "asymmetry": 0.98, "isotope": "17O", "quadrupole_coupling_size_MHz": 11.7, "highest_NQR_line_MHz": 3.09}, "O5": {"Vzz_1e21_V_per_m2": -14.8, "asymmetry": 0.03, "Vzz_axis": "at 90° to its shortest bond (to C)", "isotope": "17O", "quadrupole_coupling_size_MHz": 9.15, "highest_NQR_line_MHz": 2.75}}}, "structure": {"cell": {"a": 7.787, "b": 8.056, "c": 9.343, "alpha": 109.18, "beta": 107.93, "gamma": 93.87}, "sites": [["C", "2i", 0.0123, 0.1176, 0.2123], ["C", "2i", 0.0448, 0.7155, 0.8208], ["C", "2i", 0.0714, 0.1798, 0.3937], ["C", "2i", 0.1232, 0.4372, 0.2581], ["C", "2i", 0.2278, 0.4682, 0.4361], ["C", "2i", 0.2479, 0.4206, 0.1592], ["C", "2i", 0.259, 0.2962, 0.4723], ["C", "2i", 0.2582, 0.3493, 0.8972], ["C", "2i", 0.2742, 0.8963, 0.3126], ["C", "2i", 0.3198, 0.0565, 0.2698], ["C", "2i", 0.4649, 0.035, 0.1921], ["H", "2i", 0.0721, 0.5604, 0.2567], ["H", "2i", 0.1018, 0.7493, 0.951], ["H", "2i", 0.1017, 0.9967, 0.8492], ["H", "2i", 0.1523, 0.6769, 0.7705], ["H", "2i", 0.1481, 0.5364, 0.5077], ["H", "2i", 0.1618, 0.283, 0.7738], ["H", "2i", 0.1808, 0.9158, 0.3806], ["H", "2i", 0.2094, 0.7796, 0.2012], ["H", "2i", 0.311, 0.3309, 0.6029], ["H", "2i", 0.3248, 0.4817, 0.9152], ["H", "2i", 0.3606, 0.5564, 0.4811], ["H", "2i", 0.3636, 0.2704, 0.9237], ["H", "2i", 0.3991, 0.8681, 0.386], ["H", "2i", 0.4196, 0.9139, 0.0834], ["H", "2i", 0.4066, 0.9732, 0.7229], ["H", "2i", 0.488, 0.1512, 0.1603], ["O", "2i", 0.0331, 0.8316, 0.5351], ["O", "2i", 0.1509, 0.362, 0.9997], ["O", "2i", 0.162, 0.0808, 0.1563], ["O", "2i", 0.3915, 0.2162, 0.4096], ["O", "2i", 0.4135, 0.4659, 0.2136]], "relaxed_in": "r²SCAN+rVV10", "starting_structure": "a measured one from the Crystallography Open Database"}, "ground_state": {"method": "r²SCAN+rVV10", "program": "dft", "energy_above_hull_meV_per_atom": 198, "magnetic_order": "none"}, "notes_on_the_results": {"notes": ["By Löwdin's projections, O1's p orbital along the axis of Vzz holds 1.85 electrons, and the two across it 1.44 each on average; O3's p orbital along the axis of Vzz holds 1.24 electrons, and the two across it 1.75 each on average; O4's p orbital along the axis of Vzz holds 1.88 electrons, and the two across it 1.43 each on average. These counts move charge from anions to cations, so they compare only between sites with like neighbours, and to about 0.03 electron. In our tests such counts followed large changes of a gradient, but not always those of about 10%.", "Where the asymmetry is near 1, Vzz's sign and axis say little.", "The remaining notes are on the crystal's structure and ground state.", "Its volume ends 5% smaller than in the measured structure from which it began. The calculation leaves out thermal and zero-point expansion."]}, "run_times": {"this_property": ["r²SCAN+rVV10 single point with electric field gradients (64 atoms, 96 k-points): 18 s on 16 vCPUs (AMD EPYC).", "r²SCAN+rVV10 single point (64 atoms, 96 k-points): 75 s on 16 vCPUs (Intel Xeon).", "Together these used 25 vCPU-minutes."]}}